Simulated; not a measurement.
{"material": "amorphous SiO₂/largely crystalline HfO₂ with an oxide layer of 75% Gd and 25% Zr", "family": "dipole layers between amorphous silica and largely crystalline hafnia", "design": {"dopant": "Zr", "codopant": "Gd", "share": 75}, "added_cations_1e14_per_cm2": {"Gd": 5.44, "Zr": 1.81}, "method": "Learned potentials made this structure. NEP89 quenched the two films, and PET-MAD relaxed them, and then, with every mass set to 25 u, melted the middle of the stack at 5000 K, held it at 3200 K for 4.5 ps, cooled it to 1400 K in 9 ps and then to 100 K, and relaxed it. r²SCAN in VASP at 420 eV (PAW, Γ point, dipole correction) then relaxed it for up to 12 steps, towards 0.12 eV/Å. Atoms tagged 0 stayed where the potentials put them, and those tagged 2 moved as one body. A threshold shift is the vacuum step of a blank, which is the same stack with a layer of HfO₂, less this stack's. The learned potential is poor for open 4f shells, so it melted Y in place of Gd, and only the DFT relaxation tells the two apart. There Gd is trivalent, with its 4f electrons held in the core, so their levels are left out of the gap. Our DFT code has no PAW file of Eu, Gd or Yb with 4f in the core, so VASP calculated these cells. The undoped ones are our DFT code's.", "check_against_measurements": "This method missed its check: for six elements, differences between mean shifts were 0.32 V off, where 0.25 was allowed and predicting no change gives 0.44. That supports a large change's direction, and not its size. The other quantities are unchecked. Measured with Gd alone, in other stacks: about −0.35 V from a cap of unknown dose, though +0.11 V without the gate's silicon overlayer (Caraveo-Frescas et al., Applied Physics Letters, 2012). No measured shift was compared for Zr.", "limits": "There is no silicon channel, gate metal or fixed charge, and the layer was put at the interface by hand. The potentials have no explicit long-range electrostatics. PET-MAD's energies favour large dipoles more than r²SCAN's do, so it probably exaggerates differences between layers. The slab's free faces can set its gap. The melt's height is fixed by an assumed volume for each oxide, which the added thickness mostly repeats.", "note": "This is one small glass. Its step scatters from glass to glass by 0.6 to 1.2 V, depending on the layer, so only the mean of many is a prediction. A state's shares are of its weight inside VASP's PAW spheres, and another division would give other shares.", "zero_of_the_shifts": "The blank only adds HfO₂ to HfO₂, which should shift nothing, yet its vacuum step lies 0.26 ± 0.05 V from that of the stack with no layer, for an unknown cause. So the zero of these shifts is unsure by about that much, and those from the blank were mostly more negative than the measured ones. This layer's mean shift is negative from the blank and positive from the stack with no layer, so the calculation doesn't show which way it moves a threshold.", "threshold_shift_of_all_cells_V": {"mean": -0.244, "standard_error": 0.07, "cells": 128, "mean_from_the_stack_with_no_layer": 0.021}, "r2SCAN": {"vacuum_step_hafnia_less_silica_eV": -1.099, "slab_gap_eV": 4.513, "highest_filled_state_shares": {"O": 0.95, "Si": 0.0, "Hf": 0.05, "Gd": 0.0, "Zr": 0.0}, "lowest_empty_state_shares": {"O": 0.07, "Si": 0.0, "Hf": 0.3, "Gd": 0.02, "Zr": 0.6}, "threshold_shift_V": -0.577, "largest_force_left_eV_per_angstrom": 0.212, "dopants": {"Gd": {"effective_coordination_number": 5.49, "oxygen_bond_angstrom": 2.277, "share_of_its_oxygens_on_Si": 0.45, "share_of_its_oxygens_on_Hf": 0.71}, "Zr": {"effective_coordination_number": 4.32, "oxygen_bond_angstrom": 2.052, "share_of_its_oxygens_on_Si": 0.22, "share_of_its_oxygens_on_Hf": 0.67}}, "Si_O_Si_bridges": 41, "oxygens_on_one_Si": 14, "O_O_bonds": 0}, "structure_from_the_learned_potentials": {"cell_angstrom": [10.5, 10.5, 29.0], "elements": "O O O O Si O O Si Si Si O O Si O O O O Si Si O O O O O Si Si O Si O O O O O Si Si Si O Si Si Si Si O O O O O O Si O O O O O O O O O O Si Si Si O O Si O O Si O O O Si O O O Hf O O Hf O O O Hf O O Hf O Hf Hf O O O O Hf Hf Hf O O O Hf Hf O O O O O O O Hf Hf Hf Hf O O Hf Hf O O O O Hf O O Hf Hf O Hf O Hf O O O Hf O O O O O O Hf O O O O O O O O Gd O Zr O Gd Zr O Gd O O O Gd O O Gd O Gd O", "tags": "010010111110011101101110100110101000000001110010011010100001000001101110212112121222212221121112211222222211111112221111121121121212121222221211111111111111111111111", "positions_angstrom": [[6.782, 2.084, 7.321], [1.746, 7.94, 12.305], [2.41, 1.189, 8.118], [6.141, 0.869, 5.081], [1.495, 6.4, 11.886], [6.708, 7.78, 6.35], [8.863, 8.762, 10.526], [0.206, 2.158, 10.798], [10.5, 5.185, 9.612], [8.012, 9.582, 11.7], [5.256, 4.689, 12.169], [4.824, 8.987, 5.202], [7.979, 6.825, 6.768], [5.187, 1.616, 12.08], [4.593, 6.116, 9.851], [1.146, 6.115, 10.327], [10.348, 5.186, 8.003], [2.55, 0.444, 9.565], [8.444, 7.376, 9.72], [9.706, 1.882, 7.724], [1.736, 1.508, 10.553], [7.469, 8.421, 12.799], [9.186, 5.998, 10.129], [5.014, 4.557, 7.518], [5.436, 0.658, 10.847], [10.426, 5.354, 6.388], [1.465, 5.712, 5.936], [4.542, 3.11, 15.876], [2.033, 9.435, 9.217], [2.702, 5.34, 8.214], [0.107, 3.647, 10.111], [10.083, 3.88, 5.831], [4.601, 3.493, 14.281], [9.359, 0.531, 8.558], [7.016, 2.098, 5.708], [4.957, 0.007, 5.809], [5.346, 5.989, 5.26], [6.513, 0.741, 8.178], [1.21, 9.049, 7.842], [5.143, 7.518, 5.869], [9.977, 2.309, 6.177], [7.013, 7.105, 10.461], [0.053, 2.356, 12.386], [0.408, 5.678, 12.841], [9.336, 6.486, 5.892], [7.905, 10.429, 8.197], [3.973, 0.179, 10.284], [2.366, 6.455, 7.086], [0.948, 1.643, 5.842], [6.551, 10.006, 11.13], [6.096, 1.389, 9.568], [7.331, 5.355, 6.957], [8.83, 0.027, 12.645], [8.602, 1.874, 5.368], [3.902, 3.685, 9.89], [1.222, 7.476, 7.632], [6.362, 3.542, 5.308], [3.753, 7.246, 6.732], [2.174, 0.802, 6.522], [6.782, 7.123, 12.056], [5.979, 4.816, 6.238], [10.334, 9.829, 8.117], [5.356, 10.391, 7.407], [4.13, 4.898, 8.834], [1.809, 9.721, 6.494], [0.103, 6.646, 17.876], [4.461, 5.929, 11.456], [3.577, 0.885, 5.702], [9.657, 1.089, 10.078], [5.16, 7.202, 12.201], [1.998, 9.026, 13.536], [8.545, 7.534, 8.087], [7.59, 5.484, 22.092], [3.741, 4.432, 18.661], [2.338, 6.603, 22.389], [2.435, 6.863, 20.208], [2.337, 1.881, 20.203], [9.34, 1.351, 22.39], [5.934, 9.209, 16.193], [7.588, 8.01, 21.9], [8.138, 3.746, 17.94], [4.088, 4.019, 23.489], [4.08, 2.762, 21.906], [5.839, 7.975, 23.852], [2.338, 1.354, 22.39], [4.463, 7.041, 17.95], [5.841, 6.601, 22.384], [4.088, 9.268, 23.487], [2.341, 5.169, 23.919], [0.707, 1.433, 18.231], [5.407, 1.744, 16.141], [0.586, 8.009, 21.903], [7.503, 7.989, 19.735], [5.569, 0.089, 17.648], [4.253, 2.818, 19.803], [5.842, 5.167, 23.912], [0.587, 2.76, 21.908], [0.889, 9.333, 17.68], [0.23, 7.945, 16.276], [5.84, 1.352, 22.389], [9.34, 2.724, 23.86], [2.336, 7.976, 23.858], [5.839, 10.416, 23.915], [2.34, 10.418, 23.916], [4.088, 0.237, 22.097], [7.588, 2.76, 21.905], [2.311, 6.777, 16.298], [9.257, 5.318, 18.715], [7.613, 2.624, 19.722], [0.417, 2.704, 19.805], [4.025, 7.995, 19.762], [0.7, 8.9, 14.566], [5.872, 1.601, 20.311], [0.589, 9.265, 23.487], [7.59, 9.264, 23.486], [9.34, 10.414, 23.917], [3.658, 9.597, 17.3], [5.888, 9.235, 19.184], [5.701, 6.775, 20.247], [2.353, 0.266, 18.435], [9.252, 6.712, 20.252], [7.59, 0.235, 22.098], [6.041, 4.975, 14.152], [5.593, 5.397, 18.318], [9.338, 7.973, 23.855], [4.122, 7.978, 16.057], [9.244, 3.97, 20.191], [7.591, 4.018, 23.485], [2.539, 9.478, 19.875], [9.338, 5.167, 23.914], [5.646, 6.706, 15.149], [0.59, 4.016, 23.492], [6.043, 4.008, 19.686], [5.838, 2.727, 23.857], [7.345, 1.149, 18.045], [0.59, 0.233, 22.097], [0.591, 5.482, 22.098], [2.338, 2.726, 23.862], [9.341, 6.601, 22.385], [4.08, 8.012, 21.903], [9.316, 1.448, 20.16], [4.088, 5.486, 22.098], [7.44, 5.986, 13.0], [5.595, 4.298, 16.472], [7.809, 4.091, 14.631], [4.094, 1.369, 18.38], [1.877, 0.056, 13.103], [7.495, 8.095, 15.121], [9.294, 6.715, 15.219], [9.674, 5.069, 14.273], [9.289, 1.33, 15.733], [9.431, 0.18, 17.749], [1.889, 4.892, 17.03], [0.436, 4.51, 15.654], [0.576, 8.076, 19.648], [9.011, 8.986, 16.381], [2.956, 5.622, 12.04], [3.025, 3.354, 16.344], [7.605, 2.55, 16.207], [7.478, 6.46, 18.292], [0.694, 4.263, 18.552], [3.698, 3.04, 11.923], [3.326, 8.613, 14.379], [10.4, 0.722, 13.848], [9.008, 9.158, 19.313]]}, "structure_after_r2SCAN": {"cell_angstrom": [10.5, 10.5, 29.0], "elements": "O O O O Si O O Si Si Si O O Si O O O O Si Si O O O O O Si Si O Si O O O O O Si Si Si O Si Si Si Si O O O O O O Si O O O O O O O O O O Si Si Si O O Si O O Si O O O Si O O O Hf O O Hf O O O Hf O O Hf O Hf Hf O O O O Hf Hf Hf O O O Hf Hf O O O O O O O Hf Hf Hf Hf O O Hf Hf O O O O Hf O O Hf Hf O Hf O Hf O O O Hf O O O O O O Hf O O O O O O O O Gd O Zr O Gd Zr O Gd O O O Gd O O Gd O Gd O", "tags": "010010111110011101101110100110101000000001110010011010100001000001101110212112121222212221121112211222222211111112221111121121121212121222221211111111111111111111111", "positions_angstrom": [[6.782, 2.084, 7.321], [1.686, 7.723, 12.177], [2.41, 1.189, 8.118], [6.141, 0.869, 5.081], [1.483, 6.169, 11.827], [6.708, 7.78, 6.35], [8.799, 8.68, 10.483], [0.084, 2.138, 10.812], [10.486, 5.124, 9.592], [7.912, 9.394, 11.679], [5.21, 4.452, 12.015], [4.824, 8.987, 5.202], [7.979, 6.825, 6.768], [5.398, 1.554, 12.111], [4.554, 6.077, 9.868], [1.199, 5.965, 10.25], [10.348, 5.186, 8.003], [2.496, 0.467, 9.575], [8.422, 7.294, 9.699], [9.706, 1.882, 7.724], [1.615, 1.48, 10.575], [7.483, 8.152, 12.724], [9.21, 5.958, 10.139], [5.014, 4.557, 7.518], [5.487, 0.574, 10.885], [10.426, 5.354, 6.388], [1.465, 5.712, 5.936], [4.338, 2.409, 15.509], [2.061, 9.441, 9.214], [2.702, 5.34, 8.214], [0.009, 3.587, 10.092], [10.083, 3.88, 5.831], [4.381, 3.022, 13.978], [9.359, 0.531, 8.558], [7.016, 2.098, 5.708], [4.957, 0.007, 5.809], [5.346, 5.989, 5.26], [6.513, 0.741, 8.178], [1.21, 9.049, 7.842], [5.143, 7.518, 5.869], [9.977, 2.309, 6.177], [6.992, 6.924, 10.396], [-0.142, 2.353, 12.409], [0.407, 5.36, 12.692], [9.336, 6.486, 5.892], [7.905, 10.429, 8.197], [3.896, 0.406, 10.4], [2.366, 6.455, 7.086], [0.948, 1.643, 5.842], [6.422, 9.77, 11.111], [6.134, 1.301, 9.604], [7.331, 5.355, 6.957], [8.723, -0.082, 12.535], [8.602, 1.874, 5.368], [3.879, 3.614, 9.788], [1.222, 7.476, 7.632], [6.362, 3.542, 5.308], [3.753, 7.246, 6.732], [2.174, 0.802, 6.522], [6.737, 6.874, 11.987], [5.979, 4.816, 6.238], [10.334, 9.829, 8.117], [5.356, 10.391, 7.407], [4.13, 4.898, 8.834], [1.809, 9.721, 6.494], [-0.036, 5.788, 17.438], [4.412, 5.755, 11.45], [3.577, 0.885, 5.702], [9.581, 1.062, 10.087], [5.128, 7.023, 12.175], [1.932, 8.727, 13.459], [8.545, 7.534, 8.087], [7.37, 4.561, 21.638], [3.531, 3.58, 18.286], [2.118, 5.68, 21.934], [2.253, 5.972, 19.746], [2.123, 0.981, 19.796], [9.12, 0.429, 21.936], [5.756, 8.462, 15.986], [7.368, 7.087, 21.446], [7.907, 2.926, 17.543], [3.868, 3.096, 23.034], [3.86, 1.84, 21.451], [5.618, 7.053, 23.397], [2.118, 0.431, 21.936], [4.212, 6.118, 17.575], [5.62, 5.679, 21.929], [3.867, 8.346, 23.032], [2.121, 4.246, 23.464], [0.547, 0.62, 17.834], [5.143, 1.004, 15.717], [0.365, 7.087, 21.448], [7.302, 7.092, 19.327], [5.38, -0.718, 17.439], [4.035, 1.952, 19.381], [5.621, 4.245, 23.458], [0.366, 1.837, 21.453], [0.748, 8.518, 17.365], [0.14, 7.185, 15.867], [5.619, 0.429, 21.934], [9.119, 1.802, 23.406], [2.116, 7.053, 23.404], [5.618, 9.493, 23.461], [2.119, 9.495, 23.462], [3.868, -0.686, 21.642], [7.368, 1.837, 21.45], [2.117, 6.073, 15.881], [9.083, 4.455, 18.271], [7.397, 1.781, 19.293], [0.206, 1.858, 19.379], [3.783, 7.186, 19.306], [0.584, 8.541, 14.407], [5.642, 0.684, 19.841], [0.368, 8.342, 23.033], [7.369, 8.341, 23.031], [9.119, 9.492, 23.462], [3.531, 8.596, 17.299], [5.722, 8.363, 18.88], [5.484, 5.871, 19.8], [2.138, -0.591, 18.158], [9.032, 5.794, 19.809], [7.369, -0.688, 21.644], [5.962, 4.359, 13.923], [5.409, 4.572, 18.002], [9.118, 7.05, 23.4], [3.985, 7.216, 15.803], [9.031, 3.098, 19.746], [7.37, 3.095, 23.031], [2.29, 8.634, 19.62], [9.117, 4.244, 23.46], [5.432, 5.978, 14.951], [0.369, 3.094, 23.037], [5.814, 3.106, 19.298], [5.617, 1.804, 23.402], [7.112, 0.364, 17.657], [0.369, -0.69, 21.643], [0.37, 4.559, 21.644], [2.117, 1.804, 23.408], [9.12, 5.678, 21.931], [3.86, 7.089, 21.448], [9.107, 0.588, 19.711], [3.867, 4.563, 21.643], [7.296, 5.7, 12.952], [5.456, 3.528, 16.14], [7.736, 3.442, 14.256], [3.837, 0.54, 17.952], [1.892, -0.218, 13.081], [7.392, 7.296, 14.932], [9.294, 5.955, 14.876], [9.685, 4.289, 13.872], [9.106, 0.602, 15.536], [9.222, -0.617, 17.463], [1.749, 4.176, 16.738], [0.351, 3.681, 15.287], [0.373, 7.218, 19.225], [8.905, 8.168, 16.122], [2.935, 5.417, 12.041], [2.815, 2.619, 15.972], [7.347, 1.778, 15.763], [7.285, 5.626, 17.831], [0.494, 3.433, 18.165], [3.642, 2.735, 11.753], [3.208, 8.195, 14.299], [10.367, 0.443, 13.775], [8.781, 8.279, 18.986]]}, "run_times": ["melt and quench of 2 cells with the learned potential PET-MAD, 64 runs (165 atoms): 2,067 to 12,737 s each on 4 vCPUs (AMD EPYC, Intel Xeon).", "r²SCAN relaxation in VASP, 128 runs (165 atoms): 1,001 to 4,158 s each on 16 vCPUs (AMD EPYC, Intel Xeon).", "HSE06 single point in VASP, 4 runs (165 atoms): 1,374 to 1,859 s each on 16 vCPUs (AMD EPYC, Intel Xeon)."]}